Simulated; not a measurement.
{"formula": "BN", "crystal": "cubic BN", "space_group": "F-43m", "property": "how much a point defect lowers the lattice thermal conductivity", "of": {"defect": "Cr between the atoms", "charge": 0, "unpaired_electrons": 0, "masses_amu": {"Cr": 52.0}, "1e20_per_cm3_as_percent_of_the_atoms": 0.059}, "series": ["Defects between the atoms in cubic BN, at a charge of 0, as scatterers of heat", "Cr between the atoms in cubic BN, at each charge, as a scatterer of heat", "Cr between the atoms in different crystals, at a charge of 0, as a scatterer of heat"], "method": {"programs": "VASP 6.6.1 for the forces, phono3py 4.13 for three-phonon scattering and the Boltzmann equation, FourPhonon 1.3 for four-phonon scattering, and our own scripts for the sum over the three lowest branches, isotope scattering (by Tamura's formula), relaxations, force constants and T-matrix", "steps": ["The defect's spin and starting structure were taken from a separate search of ours in VASP, among several structures. By that search's energies in r²SCAN, set against HSE06's band edges, this is its stable charge for Fermi levels from 3.04 to 5.79 eV above the valence-band top, in a gap of 5.79 eV.", "It was relaxed in r²SCAN in supercells of 64 and 216 sites, and from r²SCAN's structure in HSE06 and in PBEsol in 64, each at that method's own lattice constants. Since one k-point can distort a defect in the small supercell, r²SCAN relaxed it there with 4 symmetric ones, and the force that one alone then leaves was taken out of the other two methods' relaxations. Its distances and stretching constants are given for the large supercell in r²SCAN, and for the small one in the other two.", "In each of those, force constants were calculated for the guest and its first neighbours, and for any far-moved or spin-bearing atoms and their neighbours, by moves of ±0.02 Å, with symmetry used for equivalent atoms. HSE06 and PBEsol take the change from the small supercell to the large one from r²SCAN. Further out, to about 7 Å, the change in the force constants comes from the defect's strain and the pure crystal's third-order constants.", "Each phonon's rate of scattering is the T-matrix's, which holds to all orders for one defect in an endless crystal (after Mingo and others, 2010). It's averaged over the defect's orientations, multiplied by the concentration, and added to the phonon's other rates. A rate that is given for a frequency is a weighted mean over the phonons within about 12% of it, each scaled to it as the fourth power (or within about 20% and as the square, for the pure crystal's). So near a sharp resonance it can be far from the rate at that very frequency. Mass and bonds interfere, so their separate parts don't add up to the whole. A resonance here is a frequency at which one scattering channel's phase shift rises through an odd multiple of π/2, where that channel scatters as strongly as it can. It may be sharp or very broad, and is counted only if the shift goes on by at least 0.1π before it falls back. The shifts are found with the crystal's spectrum smoothed over about 0.2% of its highest frequency, so a resonance that needs a sharper feature of that spectrum, such as a flat band's edge, isn't counted. In 200 tests on coarser grids of frequencies and wavevectors, 96% gave the same result within 3%. In the others the lowest resonance moved by up to 60%, or was found on only one grid.", "The pure crystal was relaxed in each method, at 0 K and with no thermal expansion. HSE06's was relaxed in r²SCAN with the hybrid's change in the forces and stress added, as found in a supercell of 64 atoms.", "Its harmonic force constants come from moving each atom by ±0.02 Å, in r²SCAN in a supercell of 216 atoms. HSE06's and PBEsol's are those, plus the method's own difference from r²SCAN in 64 atoms. Each supercell has one k-point, away from Γ, and a cutoff of 420 eV. The dipoles' long-range part has VASP's Born charges in PBEsol, and the electronic permittivity in r²SCAN from our DFT code. It's multiplied by 0.97 in HSE06 and 0.83 in PBEsol, as fitted to their distant force constants.", "Its third- and fourth-order constants were fitted to the forces in small, randomly shaken supercells, in r²SCAN and in PBEsol. HSE06 has no fit of its own. It takes r²SCAN's, with the third order multiplied by 1.06, the ratio of the two methods' cubic forces in one shaken supercell.", "The conductivity is the lattice's alone, with three-phonon, four-phonon and natural isotope scattering, and is a mean over directions unless one is named. Relaxation times were summed over a mesh of 29,791 wavevectors, except in the three lowest branches, which our own script summed over 6,000 distinct ones that crowd towards Γ. There the three- and four-phonon rates are interpolated, with the three-phonon ones near Γ calculated on meshes two and four times as fine. For longer waves than were calculated, both are taken to fall as the square of the frequency. What the full solution of the Boltzmann equation adds to the relaxation times' result was taken from a mesh of 9,261 wavevectors, and the tunnelling between branches was added."], "known_error": "This method missed our pass mark against measurements at 300 K. For 11 impurities that give few free carriers, r²SCAN's added thermal resistivity is typically off by a factor of 1.6, either way, where the mark was 1.5. The worst three are off by 2.5 to 3, and the conductivity itself typically by 22%. Of 21 pairs of their samples that differ clearly, 15 are in the right order. A twelfth impurity gave no result. No interstitial is in that check. The change in the force constants is cut off beyond the nearest atoms, in every method alike. Against r²SCAN's own forces for a frozen sound wave, on ten dopants, that put the bonds' part of the scattering off by about 10% in the middle of the acoustic band, and by a typical factor of 1.5 (2.7 at worst) at the lowest frequencies tested, either way. Against published calculations of 12 defects, r²SCAN's added resistivity is within 40% for nine. For three shallow dopants it's about two to four times smaller than theirs, which we haven't explained."}, "results": {"r²SCAN": {"mean_conductivity_at_300_K_W_per_m_K": {"pure": 788, "1e17 per cm³": 778, "1e18 per cm³": 724, "1e19 per cm³": 486, "1e20 per cm³": 144, "1e21 per cm³": 23.0}, "defects_per_cm3_that_lower_it_by": {"a tenth": 1.3e+18, "half": 1.8e+19}, "with_1e20_defects_per_cm3": {"fall_at_300_K_percent": 82, "added_thermal_resistivity_at_300_K_m_K_per_kW": 5.7, "conductivity_at_300_K_with_part_of_the_scattering_W_per_m_K": {"the change of the bonds alone, as if the guest had no mass": 155}, "other_conductivities_W_per_m_K": {"at 200 K": {"pure": 1530, "with_defects": 119}, "at 400 K": {"pure": 588, "with_defects": 157}, "at 600 K": {"pure": 414, "with_defects": 159}, "with boundaries that limit free paths to 20 nm, at 300 K": {"pure": 67.5, "with_defects": 46.0}, "with boundaries that limit free paths to 100 nm, at 300 K": {"pure": 216, "with_defects": 88.0}, "with boundaries that limit free paths to 1000 nm, at 300 K": {"pure": 535, "with_defects": 120}}, "below_which_half_of_the_heat_is_carried_by_relaxation_times_at_300_K": {"frequency_THz": {"pure": 11}, "free_path_nm": {"pure": 270}}, "mean_scattering_rates_of_phonons_at_300_K_per_ns": {"3 THz": {"by_the_defects": 78, "by_their_bonds_alone": 150, "in_the_pure_crystal": 5.4}, "4 THz": {"by_the_defects": 43, "by_their_bonds_alone": 62, "in_the_pure_crystal": 9.0}, "6 THz": {"by_the_defects": 110, "by_their_bonds_alone": 72, "in_the_pure_crystal": 19}, "8 THz": {"by_the_defects": 440, "by_their_bonds_alone": 250, "in_the_pure_crystal": 27}, "12 THz": {"by_the_defects": 240, "by_their_bonds_alone": 230, "in_the_pure_crystal": 39}, "16 THz": {"by_the_defects": 230, "by_their_bonds_alone": 230, "in_the_pure_crystal": 69}}}, "lowest_resonance": {"frequency_THz": 2.0}, "the_guest's_neighbours": [{"to": "1 B", "distance_Å": 1.8, "stretching_constant_eV_per_Å2": 21.0}, {"to": "2 B", "distance_Å": 1.81, "stretching_constant_eV_per_Å2": 19.3}, {"to": "1 B", "distance_Å": 1.84, "stretching_constant_eV_per_Å2": 16.6}, {"to": "2 N", "distance_Å": 1.95, "stretching_constant_eV_per_Å2": 17.2}, {"to": "1 N", "distance_Å": 1.96, "stretching_constant_eV_per_Å2": 16.3}, {"to": "1 N", "distance_Å": 1.98, "stretching_constant_eV_per_Å2": 16.5}, {"to": "2 N", "distance_Å": 2.0, "stretching_constant_eV_per_Å2": 15.6}], "principal_stiffnesses_against_moving_that_atom_alone_eV_per_Å2": {"Cr": [58.4, 65.0, 65.7]}}, "HSE06": {"no_result": "Relaxed in HSE06 with one k-point, an atom moved 0.27 Å from its place in r²SCAN. But with the effect of 4 symmetric k-points added, as found in r²SCAN, the structure that it reached lies only 0.001 eV below its unrelaxed start. So that move may well be false, and no values are given."}, "PBEsol": {"mean_conductivity_at_300_K_W_per_m_K": {"pure": 844, "1e17 per cm³": 836, "1e18 per cm³": 779, "1e19 per cm³": 526, "1e20 per cm³": 168, "1e21 per cm³": 35.2}, "defects_per_cm3_that_lower_it_by": {"a tenth": 1.4e+18, "half": 1.8e+19}, "with_1e20_defects_per_cm3": {"fall_at_300_K_percent": 80, "added_thermal_resistivity_at_300_K_m_K_per_kW": 4.8, "conductivity_at_300_K_with_part_of_the_scattering_W_per_m_K": {"the change of the bonds alone, as if the guest had no mass": 184}, "other_conductivities_W_per_m_K": {"at 200 K": {"pure": 1640, "with_defects": 179}, "at 400 K": {"pure": 626, "with_defects": 172}, "at 600 K": {"pure": 436, "with_defects": 167}, "with boundaries that limit free paths to 20 nm, at 300 K": {"pure": 69.5, "with_defects": 47.3}, "with boundaries that limit free paths to 100 nm, at 300 K": {"pure": 225, "with_defects": 91.1}, "with boundaries that limit free paths to 1000 nm, at 300 K": {"pure": 566, "with_defects": 125}}, "below_which_half_of_the_heat_is_carried_by_relaxation_times_at_300_K": {"frequency_THz": {"pure": 11}, "free_path_nm": {"pure": 290}}, "mean_scattering_rates_of_phonons_at_300_K_per_ns": {"3 THz": {"by_the_defects": 450, "by_their_bonds_alone": 120, "in_the_pure_crystal": 5.2}, "4 THz": {"by_the_defects": 190, "by_their_bonds_alone": 690, "in_the_pure_crystal": 9.2}, "6 THz": {"by_the_defects": 77, "by_their_bonds_alone": 84, "in_the_pure_crystal": 17}, "8 THz": {"by_the_defects": 300, "by_their_bonds_alone": 130, "in_the_pure_crystal": 23}, "12 THz": {"by_the_defects": 250, "by_their_bonds_alone": 250, "in_the_pure_crystal": 37}, "16 THz": {"by_the_defects": 230, "by_their_bonds_alone": 220, "in_the_pure_crystal": 69}}}, "lowest_resonance": {"frequency_THz": 3.3}, "the_guest's_neighbours": [{"to": "1 B", "distance_Å": 1.79, "stretching_constant_eV_per_Å2": 21.1}, {"to": "2 B", "distance_Å": 1.81, "stretching_constant_eV_per_Å2": 19.6}, {"to": "1 B", "distance_Å": 1.83, "stretching_constant_eV_per_Å2": 17.8}, {"to": "2 N", "distance_Å": 1.94, "stretching_constant_eV_per_Å2": 17.5}, {"to": "1 N", "distance_Å": 1.95, "stretching_constant_eV_per_Å2": 16.2}, {"to": "2 N", "distance_Å": 1.97, "stretching_constant_eV_per_Å2": 15.9}, {"to": "1 N", "distance_Å": 1.98, "stretching_constant_eV_per_Å2": 15.6}], "principal_stiffnesses_against_moving_that_atom_alone_eV_per_Å2": {"Cr": [57.2, 64.3, 65.0]}}}, "agreement": "At 300 K, 1e20 of these defects per cm³ lower the mean conductivity by 82% in r²SCAN and 80% in PBEsol. So the methods agree closely on the added resistivity, whose largest value is 1.20 times the smallest. The lowest resonance is at 2.0 THz in r²SCAN and 3.3 THz in PBEsol.", "structure": {"host": {"cell_in_Å": {"r²SCAN": {"a": 3.613}, "HSE06": {"a": 3.597}, "PBEsol": {"a": 3.607}}, "sites_in_r²SCAN": [["B", "4a", 0.0, 0.0, 0.0], ["N", "4c", 0.25, 0.25, 0.25]], "starting_structure": "a measured one from the Crystallography Open Database"}, "the_guest's_place_in_r²SCAN_as_fractions_of_the_cell": [0.24, 0.242, 0.766], "nearby_atoms_in_r²SCAN_in_Å_from_the_guest_with_x_along_a_and_y_in_the_plane_of_a_and_b": [["Cr", 0.0, 0.0, 0.0], ["B", 1.12, -0.75, -1.18], ["B", 1.14, 1.19, 0.73], ["B", -1.11, 0.93, -1.1], ["B", -0.8, -1.18, 1.16], ["N", -0.06, -0.16, 1.94], ["N", -1.95, 0.11, -0.18], ["N", -0.06, -1.96, 0.12], ["N", 1.98, 0.1, -0.11], ["N", 0.13, 1.99, -0.03], ["N", 0.05, 0.04, -2.0]]}, "notes": {"on all the methods": ["These values are for this defect alone, spread at random, with no clusters or precipitates. The higher concentrations may be far more than the crystal can dissolve.", "Spin–orbit coupling is left out.", "In r²SCAN, the added resistivity at 1e20 per cm³ changes by 0.58% without the finest mesh of wavevectors, by relaxation times.", "In the small supercell, one k-point leaves a force of up to 0.23 eV/Å in r²SCAN on the structure that was relaxed with several. So the defect feels its periodic images strongly there, and the other methods' differences from r²SCAN are less sure.", "The pure crystal's own force constants and scattering rates were calculated once beforehand, in 86 core-hours, which the runs below leave out."], "on r²SCAN": ["An atom beside the defect is held so loosely that it would move by 0.20 Å (root mean square) along its softest direction at 300 K, against 0.04 Å in the pure crystal. Harmonic force constants describe that poorly, so these values are rough."], "on PBEsol": ["One distortion of the atoms around the defect is nearly unstable, with 2.8% of its stiffness in the pure crystal. Small errors in the force constants then matter much, so these values are rough."]}, "run_times": ["r²SCAN relaxation in VASP, 4 runs (65 atoms): 51 to 491 s each on 32 vCPUs (AMD EPYC, Intel Xeon).", "r²SCAN relaxation in VASP, 3 runs (65 to 217 atoms): 38 to 1,159 s each on 16 vCPUs (AMD EPYC, Intel Xeon).", "r²SCAN force constants in VASP, 8 runs (65 to 217 atoms): 1,330 to 4,097 s each on 16 vCPUs (AMD EPYC, Intel Xeon).", "the change in the force constants, and the supercell's stability, 4 runs: 1 to 2 s each on 4 vCPUs (AMD EPYC, Intel Xeon).", "the T-matrix, and the Boltzmann equation in phono3py, 3 runs: 257 to 308 s each on 16 vCPUs (AMD EPYC, Intel Xeon).", "the scattering's phase shifts, for any resonances, 3 runs: 80 to 90 s each on 16 vCPUs (AMD EPYC, Intel Xeon).", "HSE06 relaxation in VASP, 2 runs (65 atoms): 73 to 1,061 s each on 16 vCPUs (AMD EPYC, Intel Xeon).", "HSE06 force constants in VASP (65 atoms): 5,043 s on 16 vCPUs (AMD EPYC).", "PBEsol relaxation in VASP (65 atoms): 73 s on 16 vCPUs (Intel Xeon).", "PBEsol force constants in VASP (65 atoms): 871 s on 16 vCPUs (AMD EPYC)."]}